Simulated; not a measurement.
{"formula": "Ba4SbPO", "space_group": "I4mm", "property": "effective masses", "method": {"name": "r²SCAN+rVV10 without spin–orbit coupling or phonons, as the bare bands' conductivity masses, averaged over each edge's carriers at 300 K", "program": "The DFT code and BoltzTraP2 26.3.1", "known_error": "In our tests against HSE06 with spin–orbit coupling, r²SCAN's mean masses were 8% off for the electrons of 12 semiconductors and 13% off for the holes of nine, which were mostly too light."}, "notes": ["A carrier's mass is the harmonic mean over directions.", "The distance to the next band is the least at one k-point, among the states within 0.1 eV of the edge.", "Spin–orbit coupling on its heavy atoms can change the masses markedly.", "Coordinates of k are in the reciprocal axes of the conventional cell.", "The remaining notes are on the crystal's structure and ground state.", "Without spin–orbit coupling, a narrow gap in r²SCAN+rVV10 of a compound of Sb, Te, Hg or Tl can be too wide as well as too narrow.", "With spin–orbit coupling a gap in r²SCAN+rVV10 is usually too narrow, so it needn't be nearer the real one than the gap without."], "structure": {"cell": {"a": 5.131, "c": 18.069}, "sites": [["Ba", "2a", 0, 0, 0], ["Ba", "2a", 0, 0, 0.3591], ["Ba", "4b", 0, 0.5, 0.1623], ["Sb", "2a", 0, 0, 0.8057], ["P", "2a", 0, 0, 0.536], ["O", "2a", 0, 0, 0.1414]], "relaxed_in": "r²SCAN+rVV10", "starting_structure": "a calculated one from the Alexandria database"}, "values": {"electron_mass_mₑ": 0.29, "electron_masses_by_direction_mₑ": {"in the ab plane": 0.22, "along c": 0.97}, "electron_density_of_states_mass_mₑ": 0.34, "effective_density_of_conduction_states_at_300_K_per_cm3": 4.9e+18, "conduction_bottom_at": "zone-boundary point k = (0, 0, 1)", "distance_to_the_next_conduction_band_eV": 0.42, "hole_mass_mₑ": 0.4, "hole_masses_by_direction_mₑ": {"in the ab plane": 0.29, "along c": 1.4}, "hole_density_of_states_mass_mₑ": 0.88, "effective_density_of_valence_states_at_300_K_per_cm3": 2.1e+19, "valence_top_at": "zone-boundary point k = (0, 0, 1)", "distance_to_the_next_valence_band_eV": 0.0}, "ground_state": {"method": "r²SCAN+rVV10", "program": "dft", "energy_above_hull_meV_per_atom": 2, "magnetic_order": "none"}, "notes_on_the_results": {"notes": ["Two bands meet at the valence top."]}, "run_times": {"this_property": ["r²SCAN+rVV10 single point with band energies, 3 runs (7 atoms, 100 k-points): from 11 s (bands at 1 k-point) to 23 s (bands at 72 k-points) on 4 vCPUs (AMD EPYC), summing to 49 s.", "r²SCAN+rVV10 single point with band energies, 4 runs (7 atoms, 100 k-points): from 10 s (bands at 110 k-points) to 20 s (bands at 320 k-points) on 16 vCPUs (AMD EPYC), summing to 54 s.", "BoltzTraP2, band interpolation and Boltzmann transport (7 atoms, 4 bands, 376 irreducible k-points): 15 s on 4 vCPUs (AMD EPYC).", "Together these used 19 vCPU-minutes."]}}